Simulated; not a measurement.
{"formula": "BaV6O11", "space_group": "P6_3/mmc", "property": "surface energy and work function", "of": {"face": "(0 0 0 1)", "terminations": ["BaVO3, with V at 1.36 Å beneath it as cut", "V, with O at 0.81 Å beneath it as cut"]}, "method": {"name": "r²SCAN on a slab", "program": "dft", "known_error": "In our r²SCAN tests on four faces of Fe and Ni, work functions were 0.25 to 1.0 eV too low, and Fe's mean surface energy matched measurement; other magnets' are untested."}, "notes": ["The slab was started in the crystal's magnetic order, and no other was tried at the face.", "The surface stress is rough: in our test on one face of a metal, it went from 0.8 to 1.9 N/m with the mesh and the thickness.", "The moments are sizes, for each element's outermost atoms, however deep those lie. Each is within a sphere whose radius is about 0.4 of its atom's shortest bond, so a change in that bond at the face changes the value by that alone.", "The cut breaks 13.7 V–O (2.03 to 2.17 Å) and 10.3 Ba–O (2.79 Å) bonds per nm², for the two new faces together.", "The slab's two sides differ, so its energy and stress are their means, and any pair of numbers is in the order of the terminations.", "The slab's atoms weren't shaken in DFT, so any distortion that orders the orbitals at the face may have been missed. In our tests with a U on six faces whose ions have a choice of orbitals, shaking lowered two surface energies, by 12 and 23%.", "The slab is bare and stoichiometric. A learned potential (PET-OMat) chose its cut and starting positions, from which r²SCAN relaxed it, with its middle held. A reconstruction may have been missed, and no other thickness was tried.", "The remaining notes are on the crystal's structure and ground state.", "Without a U, r²SCAN can turn an insulating oxide or halide with moments into a metal.", "r²SCAN can give a metal moments that are too large, or that the real one lacks, and can choose the wrong order."], "caution": "Some of these results are doubtful; see the notes after them.", "structure": {"cell": {"a": 5.802, "c": 13.227}, "sites": [["Ba", "2c", "1/3", "2/3", 0.25], ["V", "2d", "1/3", "2/3", 0.75], ["V", "4e", 0, 0, 0.1471], ["V", "6g", 0.5, 0, 0], ["O", "4f", "1/3", "2/3", 0.5856], ["O", "6h", 0.8502, 0.7004, 0.25], ["O", "12k", 0.1705, 0.341, 0.0789]], "relaxed_in": "r²SCAN", "starting_structure": "a calculated one from the Materials Project", "slab": {"atoms": 36, "thickness_A": 13.2, "surface_cell": {"a": 5.8, "b": 5.8, "gamma": 120.0}}}, "values": {"mean_surface_energy_J_per_m2": 0.87, "work_function_eV": [2.6, 4.03], "mean_tensile_surface_stress_averaged_over_directions_N_per_m": 0.1, "outer_atoms_move_out_from_slab_middle_A": [{"Ba": 0.01, "V": -0.38, "O": 0.1}, {"V": -0.36}], "moment_within_spheres_of_topmost_atoms_μB": [{"V": 0.39}, {"V": 1.16}], "their_moment_within_spheres_in_the_crystal_μB": [{"V": 1.37}, {"V": 1.35}]}, "ground_state": {"method": "r²SCAN", "program": "dft", "energy_above_hull_meV_per_atom": 1, "magnetic_order": "ferromagnetic"}, "notes_on_the_results": {"notes": ["In r²SCAN+U (U = 1 eV on V) the crystal has a gap of 0.37 eV. Here it's relaxed and cut without the U, which our slabs keep only for closed shells, or for magnets with a clear gap. The slab's d or f electrons may still have settled in other orbitals than the crystal's, which isn't checked directly.", "The remaining notes are on the crystal's structure and ground state.", "The V ions lie on a symmetry axis and, by a rough count from the net moment, may have their d level partly filled, and no run started from a Jahn–Teller distortion that alternates from ion to ion. So r²SCAN could have missed a gap that needs such a distortion, or an order of the orbitals or charges."]}, "run_times": {"this_property": ["The learned potential PET-OMat, first guess at the structure, which DFT may not use (36 atoms): 11 s on 4 vCPUs (AMD EPYC).", "The learned potential PET-OMat, screening and relaxations of candidate slabs, 6 runs: from 11 s (at most 96 atoms) to 7.0 min (at most 163 atoms, 7 faces) on 16 vCPUs (AMD EPYC), summing to 16 min.", "r²SCAN relaxation in a fixed cell, 2 runs (spin-polarised, cell with vacuum): 90 s (36 atoms, 49 k-points, 7 steps) and 4.9 min (108 atoms, 21 k-points, 9 steps) on 16 vCPUs (AMD EPYC).", "r²SCAN relaxation in a fixed cell (108 atoms, 21 k-points, spin-polarised, cell with vacuum, 11 steps): 11 min on 32 vCPUs (AMD EPYC).", "r²SCAN single point, 5 runs (spin-polarised): from 40 s (36 atoms, 500 k-points) to 8.4 min (108 atoms, 50 k-points, cell with vacuum) on 16 vCPUs (AMD EPYC), summing to 18 min.", "r²SCAN single point (108 atoms, 40 k-points, spin-polarised, cell with vacuum): 9.5 min on 32 vCPUs (AMD EPYC).", "Together these used 21 vCPU-hours.", "These runs were for 3 cuts of its faces together."]}}